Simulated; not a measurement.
{"formula": "Mn2(BO3)F", "space_group": "Pnma", "property": "effective masses", "method": {"name": "r²SCAN+U without spin–orbit coupling or phonons, as the bare bands' conductivity masses, averaged over each edge's carriers at 300 K", "program": "The DFT code and BoltzTraP2 26.3.1", "known_error": "We have no test on magnets, whose masses depend strongly on the functional and the U."}, "notes": ["A carrier's mass is the harmonic mean over directions.", "The distance to the next band is the least at one k-point, among the states within 0.1 eV of the edge.", "The moments are held in their order, which a real crystal may have lost at 300 K. Another order, even of nearly the same energy, can halve or double a heavy mass.", "Values are capped at 50 mₑ. A heavier mass is only rough, and the interpolation's noise can make it far too light.", "These masses can depend strongly on the U, and with the same U two codes differed by a quarter in one of our tests. Real carriers in such a crystal may hop as small polarons, which are left out.", "The remaining notes are on the crystal's structure and ground state.", "In our tests on oxides of divalent Mn or Ni, the gap in r²SCAN with a U was mostly too narrow, by up to 1.8 eV.", "r²SCAN+U can choose the wrong magnetic order, or give one to a crystal that really has none."], "caution": "The crystal's structure or ground state is in some doubt; see the notes after the results.", "structure": {"cell": {"a": 9.755, "b": 3.281, "c": 9.642}, "sites": [["Mn", "4c", 0.0922, 0.25, 0.1766], ["Mn", "4c", 0.1386, 0.25, 0.5743], ["B", "4c", 0.1797, 0.25, 0.869], ["O", "4c", 0.0404, 0.25, 0.8531], ["O", "4c", 0.2364, 0.25, 0.0012], ["O", "4c", 0.2635, 0.25, 0.7532], ["F", "4c", 0.0082, 0.25, 0.3907]], "relaxed_in": "r²SCAN+U (U = 1.7 eV on Mn)", "starting_structure": "a guess, made by putting other elements into another crystal's structure, and relaxing or resizing it with learned potentials"}, "values": {"electron_mass_mₑ": 0.47, "electron_masses_by_direction_mₑ": {"along b": 0.4, "along c": 0.5, "along a": 0.53}, "electron_density_of_states_mass_mₑ": 0.47, "effective_density_of_conduction_states_at_300_K_per_cm3": 8.1e+18, "distance_to_the_next_conduction_band_of_its_spin_eV": 1.2, "hole_mass_mₑ": 2.7, "hole_masses_by_direction_mₑ": {"along a": 1.3, "along b": 3.0, "along c": "over 50"}, "hole_density_of_states_mass_mₑ": 6.0, "effective_density_of_valence_states_at_300_K_per_cm3": 3.7e+20, "distance_to_the_next_valence_band_of_its_spin_eV": 0.0}, "ground_state": {"method": "r²SCAN+U", "program": "dft", "energy_above_hull_meV_per_atom": 0, "magnetic_order": "antiferromagnetic"}, "notes_on_the_results": {"notes": ["Holes: 1.27 mₑ along a, 3.00 along b and 820 along c, with a harmonic mean of 2.67. Their density-of-states mass, with all bands and valleys, is 6.04 mₑ. At the edge's own wavevector, the next band of its spin lies 0.01 eV lower. Among the states within 0.1 eV of the edge, that vertical distance falls to zero.", "The magnetic cell is twice as large as the crystal's primitive cell. That folds the bands, so the next band can be the same one, brought from another wavevector.", "The remaining notes are on the crystal's structure and ground state.", "In rougher runs, whose k-points may differ, another magnetic order lies only 2.6 meV per Mn above the one that is given, and has a gap in r²SCAN+U that is about 0.4 eV narrower.", "In its magnetic order, a distortion shifts atoms by up to 0.01 Å, which is averaged out in the structure that is given."]}, "run_times": {"this_property": ["r²SCAN+U single point with band energies, 9 runs (56 atoms, 72 k-points, spin-polarised): from 45 s (bands at 1 k-point) to 4.2 min (bands at 210 k-points) on 16 vCPUs (AMD EPYC), summing to 27 min.", "BoltzTraP2, band interpolation and Boltzmann transport (56 atoms, 14 bands, 520 irreducible k-points): 13 s on 4 vCPUs (AMD EPYC).", "Together these used 7.1 vCPU-hours."]}}